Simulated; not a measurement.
{"formula": "NaTl2ScCl6", "space_group": "P2_1/c", "property": "Bader charges", "method": {"name": "r²SCAN+rVV10, with Bader's analysis of the density", "program": "our DFT code", "known_error": "In our tests on over 100 crystals, our DFT code's and VASP's mean charges of an element differed by 0.01 e in the median, and by about 0.3 e at most, in perchlorates, where our DFT code's match a calculation with all the electrons."}, "notes": ["A Bader charge is not an oxidation state: in a salt it's usually smaller, and in an alloy it also counts how the atoms share the space.", "Our own script averages the atoms' charges, and gives any maximum of the density on a bond between two like atoms of a non-metal or metalloid to those atoms.", "The values leave out spin–orbit coupling.", "The remaining notes are on the crystal's structure and ground state.", "The gap of a halide in r²SCAN+rVV10 is typically 25 to 35% too narrow, by our tests."], "structure": {"cell": {"a": 7.104, "b": 7.254, "c": 12.409, "beta": 124.57}, "sites": [["Na", "2a", 0, 0, 0], ["Tl", "4e", 0.2372, 0.0523, 0.7495], ["Sc", "2d", 0.5, 0, 0.5], ["Cl", "4e", 0.1831, 0.194, 0.467], ["Cl", "4e", 0.277, 0.7174, 0.4691], ["Cl", "4e", 0.3266, 0.0065, 0.2611]], "relaxed_in": "r²SCAN+rVV10", "starting_structure": "a calculated one from the Alexandria database"}, "values": {"mean_charges_e": {"Na": 0.88, "Tl": 0.78, "Sc": 2.02, "Cl": -0.74}, "mean_basin_volumes_Å3": {"Na": 8.6, "Tl": 31.0, "Sc": 9.5, "Cl": 30.5}}, "ground_state": {"method": "r²SCAN+rVV10", "program": "our DFT code", "energy_above_hull_meV_per_atom": 0, "magnetic_order": "none"}, "run_times": {"this_property": ["Our DFT code, r²SCAN+rVV10 single point with Bader charges (20 atoms, 72 k-points): 22 s on 16 vCPUs (Intel Xeon)."]}}